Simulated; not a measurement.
{"formula": "Bi2O2(SeO3)", "space_group": "Aem2", "property": "relaxed structure and ground state", "method": {"name": "r²SCANh", "program": "dft", "in_general": "The crystal is relaxed with density functional theory in a plane-wave PAW code, using r²SCANh, a hybrid of r²SCAN with a tenth of exact exchange, with spin. DFT starts from a learned potential's guess (PET-MAD or PET-OMat) where that lies near the starting structure, and from the starting structure too where the guess goes far. A few collinear magnetic orders are tried wherever a moment survives, and the relaxation keeps the starting symmetry unless such an order lowers it. All this is at 0 K, for perfectly ordered crystals, without zero-point energy, spin–orbit coupling, a Hubbard U or long-range dispersion forces. Here r²SCAN relaxes each crystal first and searches its magnetic orders. r²SCANh then relaxes it again on a coarser k-mesh, and its energy is corrected to the usual mesh by the change that r²SCAN shows between the two. That leaves an error of about 2 meV per atom in an insulator, and up to 20 in a metal. Where both functionals give a crystal no moments and a gap of over 0.15 eV, and r²SCAN shows that the coarser mesh displaces its structure, that is corrected in the same way.", "caveats": ["Spin–orbit coupling, which is left out, may narrow this gap. In our tests on 266 insulators with bismuth, pooled over methods from PBE and r²SCAN to hybrids and G₀W₀, it took 0.45 eV off the gap in the median, and up to 1.7."]}, "values": {"volume_Å3_per_atom": 16.11, "density_g_per_cm3": 7.43, "formation_energy_eV_per_atom": -1.171, "band_gap_eV": 4.16, "least_direct_gap_eV": 4.25, "magnetic_order": "none"}, "structure": {"cell": {"a": 11.496, "b": 16.343, "c": 5.488}, "sites": [["Bi", "4c", 0.1205, 0.25, 0], ["Bi", "4c", 0.3753, 0.25, 0.4617], ["Bi", "8d", 0.1085, 0.0851, 0.4558], ["Se", "8d", 0.3565, 0.0874, 0.9511], ["O", "4a", 0, 0, 0.2485], ["O", "4c", 0.204, 0.25, 0.3543], ["O", "8d", 0.0144, 0.1611, 0.1825], ["O", "8d", 0.2302, 0.0565, 0.078], ["O", "8d", 0.3009, 0.1562, 0.747], ["O", "8d", 0.417, 0.1484, 0.166]], "relaxed_in": "r²SCANh", "starting_structure": "a measured one from the Crystallography Open Database", "before_relaxation": {"space_group": "Aem2", "cell": {"a": 11.425, "b": 16.244, "c": 5.487}, "sites": [["Bi", "4c", 0.1211, 0.25, 0], ["Bi", "4c", 0.3767, 0.25, 0.4642], ["Bi", "8d", 0.1106, 0.0854, 0.4611], ["Se", "8d", 0.3582, 0.0867, 0.9544], ["O", "4a", 0, 0, 0.2511], ["O", "4c", 0.2027, 0.25, 0.3631], ["O", "8d", 0.0123, 0.1619, 0.1891], ["O", "8d", 0.2312, 0.0565, 0.0801], ["O", "8d", 0.3046, 0.155, 0.7471], ["O", "8d", 0.4191, 0.1487, 0.1661]]}}, "measured": ["Measured at an unlisted temperature: a = 11.425 Å, b = 16.244 Å and c = 5.487 Å (Rademacher et al., Zeitschrift für Kristallographie - New Crystal Structures 216, 29, 2001; COD 8100904). The relaxed volume is 1.2% larger. In the measured cell, the relaxed fractional coordinates put every atom within 0.05 Å of its measured place."], "notes_on_the_results": {"notes": ["Relaxed Bi₂O₂(SeO₃): space group Aem2, 32 atoms in the primitive cell, 16.11 Å³ per atom, 7.43 g/cm³", "Neighbours: Bi1 has 7 O (3 at 2.14 to 2.17 and 4 at 2.75 to 2.93 Å) [BiO₃ trigonal pyramid; 2 more O at 3.43 Å]. Bi2 has 5 O (1 at 2.06, 2 at 2.35 and 2 at 2.37 Å). Bi3 has 8 O at 2.19 to 2.97 Å. Se has 3 O (2 at 1.69 and 1 at 1.71 Å) [SeO₃ trigonal pyramid]. O1 has 4 Bi (2 at 2.19 and 2 at 2.46 Å, the nearest two 117° apart). O2 has 4 Bi (1 at 2.06, 1 at 2.17 and 2 at 2.96 Å, the nearest two 133° apart). O3 has 4 Bi (3 at 2.14 to 2.26 and 1 at 2.75 Å). O4 has 1 Se at 1.69 Å and 2 Bi at 2.54 and 2.79 Å. O5 has 1 Se at 1.71 Å and 3 Bi (1 at 2.35, 1 at 2.93 and 1 at 2.97 Å). O6 has 1 Se at 1.69 Å and 1 Bi at 2.37 Å (Se–O–Bi 144°). The shortest Bi–Bi distance is 3.68 Å.", "The strongest bonds, judged by their lengths, form layers, and the shortest contact between those is Bi–O at 3.12 Å.", "Formation energy: −1.171 eV per atom, from rhombohedral Bi (space group R-3m), trigonal Se (space group P3_121) and O₂ molecules.", "Magnetism: no moments.", "r²SCAN had relaxed the crystal to 16.19 Å³ per atom.", "Band gap (r²SCANh): 4.16 eV, indirect, from a point near k = (0.5, 1, 0.17) to the zone-boundary point k = (0.5, 0, 0). The least direct gap is 4.25 eV, at the zone-boundary point k = (0.5, 1, 0). Spin–orbit coupling, which is left out, may narrow this gap. In our tests on 266 insulators with bismuth, pooled over methods from PBE and r²SCAN to hybrids and G₀W₀, it took 0.45 eV off the gap in the median, and up to 1.7. On this structure r²SCAN's gap is 3.49 eV, and its least direct gap is 3.58 eV. Here k is in the reciprocal axes of the conventional cell."]}, "run_times": {"this_calculation": ["The learned potential PET-MAD, first guess at the structure, which DFT may not use (32 atoms): 16 s on 4 vCPUs (AMD EPYC).", "r²SCAN single point, 2 runs (32 atoms): 13 s (6 k-points) and 52 s (16 k-points, spin-polarised) on 4 vCPUs (AMD EPYC).", "r²SCAN single point (32 atoms, 96 k-points): 23 s on 16 vCPUs (AMD EPYC).", "r²SCAN relaxation, 2 runs (32 atoms): 30 s (16 k-points, 8 steps) and 52 s (96 k-points, 2 steps) on 16 vCPUs (Intel Xeon).", "r²SCANh relaxation (32 atoms, 6 k-points, 8 steps): 2.1 min on 16 vCPUs (Intel Xeon).", "r²SCAN single point with band energies, 2 runs (32 atoms, 24 k-points): 27 s (bands at 41 k-points) and 45 s (bands at 50 k-points) on 16 vCPUs (AMD EPYC).", "r²SCANh single point with band energies (32 atoms, 12 k-points, bands at 3 k-points): 62 s on 16 vCPUs (AMD EPYC).", "Together these used 1.7 vCPU-hours."]}}